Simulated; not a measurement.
{"formula": "KNaLaBiO5", "space_group": "P4/nmm", "property": "spin–orbit splittings at the band edges", "method": {"name": "r²SCAN with spin–orbit coupling", "program": "dft", "known_error": "In our tests on 11 semiconductors with no atom heavier than tellurium, r²SCAN's split-off energies were typically 5% under the measured ones (in Carrier and Wei, arXiv:cond-mat/0403409), while its gaps are usually too narrow, and its spin splittings have had only one test against measurement (Sakano et al., arXiv:1205.3005)."}, "notes": ["The bands, and so the gap, were made self-consistent with spin–orbit coupling, with no atom moved.", "The crystal has an inversion, which with time reversal keeps every level twofold, so no band's spins are split.", "The remaining notes are on the crystal's structure and ground state.", "The gap in r²SCAN is typically 20 to 30% too narrow, by our tests."], "values": {"r²SCAN_gap_without_the_coupling_eV": 1.83, "r²SCAN_gap_with_the_coupling_eV": 1.86, "valence_top_at": "X", "conduction_bottom_at": "Γ", "valence_spin_splitting_meV": 0, "valence_spin_splitting_coefficient_α_eV_Å": 0, "conduction_spin_splitting_meV": 0, "conduction_spin_splitting_coefficient_α_eV_Å": 0}, "structure": {"origin_choice": 2, "cell": {"a": 5.907, "c": 8.545}, "sites": [["K", "2a", 0.75, 0.25, 0], ["Na", "2c", 0.25, 0.25, 0.2364], ["La", "2b", 0.75, 0.25, 0.5], ["Bi", "2c", 0.25, 0.25, 0.7432], ["O", "2c", 0.25, 0.25, 0.9763], ["O", "8j", 0.0127, 0.0127, 0.6711]], "relaxed_in": "r²SCAN", "starting_structure": "a calculated one from the Open Quantum Materials Database"}, "ground_state": {"method": "r²SCAN", "program": "dft", "energy_above_hull_meV_per_atom": 22, "magnetic_order": "none"}, "notes_on_the_results": {"notes": ["Without the coupling, neither edge is a threefold level that lies clear of the other bands, so no split-off energy is given."]}, "run_times": {"this_property": ["r²SCAN+SOC single point with band energies (18 atoms, 36 k-points, with a search for the band edges over many further k-points): 13 s on 16 vCPUs (Intel Xeon)."]}}